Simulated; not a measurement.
{"formula": "Cs2Hg2PdCl8", "space_group": "C2/m", "property": "refractive index and optical absorption", "method": {"name": "r²SCAN+rVV10 by independent particles, moved to HSE06's gap, without excitons, local fields, phonons or spin–orbit coupling", "program": "dft", "known_error": "In our tests on 54 crystals with direct gaps over 1.2 eV, it missed the refractive index measured below the gap by 3% on average, while Abbe numbers were about a quarter too high, and absorption near the edge was often only half the measured."}, "notes": ["If p, d or f levels of Hg form a band edge, spin–orbit coupling mixes them, which can brighten a weak or forbidden transition, though not one that parity forbids, and can shrink the spread between polarisations.", "If this gap lies between the filled and the empty d levels of Pd, excitations within that shell can absorb light far below it.", "The onsets share the error of HSE06's gap. We have no test on such crystals, and in our tests on nine compounds of Pd, Pt or Ir without moments, none an oxide, fluoride or chloride, HSE06 missed the measured gap by 0.3 eV on average, either way.", "Coordinates of k are in the reciprocal axes of the conventional cell.", "The remaining notes are on the crystal's structure and ground state.", "In our tests on compounds of Rh, Ir, Pd, Pt or Au with oxygen or a halogen, the gap in r²SCAN+rVV10 was typically 30 to 50% narrower than HSE06's, which may itself be too wide."], "caution": "Some of these results are doubtful; see the notes after them.", "values": {"refractive_index_at_long_wavelengths": 1.84, "electronic_permittivity": 3.4, "refractive_index_at_589_nm": 1.89, "refractive_index_at_589_nm_by_polarisation": {"at 16° from c": 1.8, "along b": 1.85, "at 38° from a": 2.01}, "birefringence_at_long_wavelengths": 0.19, "birefringence_at_589_nm": 0.21, "abbe_number": 28, "onset_of_direct_absorption_at_1_per_μm_eV": 4.21, "onset_above_band_gap_eV": 0.81, "onset_of_direct_absorption_at_10_per_μm_eV": 4.55, "direct_absorption_at_589_nm_per_μm": 0, "efficiency_of_an_ideal_solar_cell_0.5_μm_thick_by_direct_absorption_percent": 0.6}, "structure": {"cell": {"a": 11.91, "b": 6.831, "c": 9.917, "beta": 111.79}, "sites": [["Cs", "4i", 0.39, 0, 0.1705], ["Hg", "4i", 0.1303, 0, 0.4008], ["Pd", "2a", 0, 0, 0], ["Cl", "4i", 0.0823, 0, 0.692], ["Cl", "4i", 0.3418, 0, 0.5085], ["Cl", "8j", 0.1275, 0.2375, 0.1434]], "relaxed_in": "r²SCAN+rVV10", "starting_structure": "a calculated one, made by putting other elements into a structure from the Materials Project or the Crystallography Open Database and relaxing it with the learned potential PET-OMat"}, "ground_state": {"method": "r²SCAN+rVV10", "program": "dft", "energy_above_hull_meV_per_atom": 0, "magnetic_order": "none"}, "notes_on_the_results": {"notes": ["Every transition is moved up by 1.34 eV, which makes the least direct gap 3.43 eV, as in HSE06. The band gap in HSE06 is 3.41 eV, and without phonons nothing is absorbed between the two.", "The transition across r²SCAN+rVV10's least direct gap, at the zone-boundary point k = (0.5, 0.5, 0), is forbidden or nearly so: its Kane energy 2|p|²/m is under 0.01 eV. The first transition at that point whose mean Kane energy is 1 eV or more lies 2.31 eV higher.", "Direct absorption that is under 1 per μm, but can still matter in a thick piece, begins at the least direct gap of 3.43 eV.", "Some polarisation reaches 1 per μm at 3.54 eV, but from 3.55 to 4.12 eV none does, and only at 4.48 eV do they all. The first polarisation lies at 27° from c and the last along b, 90° apart. In between, the strongest absorption falls back to 0.67 per μm, at 3.62 eV.", "Up to 10 eV, the mean ε₂, smoothed by 0.1 eV, has peaks of 2.3 at 4.9 eV, 3.2 at 6.2 eV, 4.3 at 7.7 eV and 3.6 at 9.0 eV.", "Spin–orbit coupling, which is left out, narrows the least direct gap by 0.06 eV, and may move the onsets by as much.", "A weaker band lies below the main absorption, and the onset at 1 per μm may be either's."]}, "run_times": {"this_property": ["HSE06 single point with band energies (13 atoms, 30 k-points, bands at 6 k-points): 28 s on 16 vCPUs (Intel Xeon).", "r²SCAN+rVV10 single point with independent-particle optics (13 atoms, 48 k-points, 24-point k-mesh for the optics, 138 bands, k·p interpolation between the k-points): 1.9 min on 4 vCPUs (Intel Xeon).", "r²SCAN+rVV10 single point with independent-particle optics (13 atoms, 48 k-points, 1 k-point for the optics, 30 empty bands): 53 s on 4 vCPUs (Intel Xeon).", "Together these used 19 vCPU-minutes."]}}